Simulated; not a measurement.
{"step": "Si3H8* → SiH3SiH2* + SiH3*", "face": "tetragonal WSi₂(112)", "about": "Part of a network of reactions for the thermal atomic layer deposition of WSi2 on itself. The slab was cut from the crystal at rev-vdW-DF2's lattice (a = 3.226, c = 7.858 Å), and is 8.4 Å thick, with its lowest 57% of atoms held and Si outermost. In rev-vdW-DF2 it had the lowest surface energy of 19 endings of 9 low-index faces that aren't polar, each in its smallest cell, at chemical potentials midway between those of the film's equilibria with its two neighbouring solids. In rev-vdW-DF2's tests of this slab with Cl, CO and an adatom, a finer k-mesh than the energies' moved an energy of adsorption by up to 0.005 eV (0.3%), a wider cell (where the site was the same) by 0.04 eV (2.4%), and more held layers by 0.09 eV (5.5%), where the percentages are of those energies' mean size. Its outer atoms shift off their symmetric places, in patterns that lie within 0.02 eV a cell of one another. The film is taken to be this form of the crystal, though it may grow in another, or be amorphous.", "method": "Plane-wave PAW DFT in our DFT code. rev-vdW-DF2 made the structures and vibrations, from starts that learned potentials proposed, and r²SCAN+rVV10, optB88-vdW and RPBE are single points on those structures. optB88-vdW is close kin to rev-vdW-DF2, so their agreement shows little. RPBE has no dispersion, so it binds large fragments too weakly, to the slab and to each other. A star marks what is adsorbed. Energies are electronic, with no zero-point energy unless they say so. PET-MAD ran with D3 dispersion. The slab is W24Si60, with its lowest 48 atoms held, in a cell of 1.24 nm² by 27.5 Å, with a dipole correction. Its k-mesh is 2×2 shifted for structures and 3×3 for energies, which are extrapolated from a Gaussian smearing of 0.2 eV. Each energy had a search for lower electronic states. rev-vdW-DF2's also tested for a magnet, and the other methods have spin only where it found one. In a bond or a structure the slab's atoms are marked (s) and the layer's (l), and z is from the slab's highest atom under the layer alone. Atoms count as bonded within 1.22 times the sum of their covalent radii plus 0.1 Å, and hollows of different stacking aren't told apart. Wavenumbers are with the slab held still, so by the reduced mass the stretch of a bond to one of its atoms is too low, by up to about half where that atom is much the lighter. The layer is held still too, so the stretch of a heavy atom's bond to one of its light atoms can be several times too low. The layer's copies are spectators, and whatever the equation names is added to them. Every structure has that same count, which stay whole on the slab but are arranged anew, and its energy is taken against the layer alone, as its own search arranged it, which needn't be the lowest way. What is added can squeeze the spectators into the rest of a small cell, which can cost more than on a wide face at this coverage. Only a metal atom that is added, bare or in a complex, may bond to spectators, and not if one of its ligands is their like. Any other bond to one counts as another species, and so as another step. Whether such a layer would form, or last at a process's temperature, isn't tested here. Each reactant and product is at its lowest found, in a cell of its own with the whole layer. But Si3H8* was sought by landing the free molecule, so a lower form may lie behind a barrier. A path may pass through such a form, and the values still count from the given one.", "the_layer_alone_in_rev-vdW-DF2": {"copies_by_their_bonds": {"F to 1 Si": 12, "F to 1 Si and 1 W": 4, "F to 2 Si": 2}, "it_rebuilds_the_face": "It moves atoms of the slab by up to about 1.5 Å."}, "search": "The learned potential PET-MAD began 36 scans and 80 guesses with the bonds half made, tried tops in 240 further arrangements of the spectators, and refined the lowest. DFT tried 1 of its lowest paths, and a lower one may exist. Moves between sites, of the spectators too, are taken to be faster than the step.", "known_errors": ["Against 15 barriers of small molecules on Ru, Rh, Ir and NiAl, derived from measurements (three are those of functionals that match molecular beams, one of them RPBE), the mean absolute error was 0.41 eV (46% of the mean size) in rev-vdW-DF2, 0.50 (55%) in r²SCAN+rVV10, 0.35 (39%) in optB88-vdW and 0.16 (18%) in RPBE. On average rev-vdW-DF2 put the 7 from the gas 0.56 eV (77%) too low, the 5 splittings on the surface 0.29 eV (31%) too low and the 3 recombinations 0.28 eV (22%) too high. In rev-vdW-DF2, 29 differences between them of over 0.2 eV (0.87 on average) were 58% off, and 86% had the right sign. So rev-vdW-DF2 missed our pass mark (0.2 eV and 25%, with differences under 50% off and 85% right in sign). RPBE met it. Trends between faces are barely tested. No measured case had a halogen, a precursor or a large ligand, or was on Mo or a silicide.", "That check is of clean faces. Among spectators only two values were checked, water's binding among O on Ru and CO's barrier to burning among O on Rh (with 0.44 of a layer, against the measured 0.5), and the mean absolute error was 0.18 eV (20% of the mean size) in rev-vdW-DF2, 0.33 (37%) in r²SCAN+rVV10, 0.18 (21%) in optB88-vdW and 0.27 (30%) in RPBE. These are too few for a pass.", "A lower arrangement may exist. A fragment that is no step's reactant has seldom had such a start.", "Of 161 random states and tops on covered faces, a search twice as long from another seed found one lower by over 0.1 eV for 29 (18%), by 1.12 eV at most, and only a higher one for 25. It found one for 1 of the 2 that had none.", "In 14 random cases with no spin in the narrower cells, VASP's r²SCAN+rVV10 gave the saddles' heights over their two ends within 0.008 eV of this program's on average (1.0% of their mean size), and 0.04 eV at worst."], "outcome": "On the lowest proposed path DFT couldn't converge this step's saddle, so the barrier is only an estimate, which may be too high or too low. The top is no stationary point: DFT relaxed it with its reacting coordinates held where PET-MAD's path was highest, and with springs on any other bond within the adsorbate that was about to part. Its distances from the slab were held too, as a first relaxation slid away from that point or was otherwise unsound. ", "top_above_the_reactants_eV": {"clean": {"rev-vdW-DF2": 0.51, "r²SCAN+rVV10": 0.44, "optB88-vdW": 0.62, "RPBE": 0.73}}, "top_above_the_free_molecule_eV": {"clean": {"rev-vdW-DF2": -0.04, "r²SCAN+rVV10": -0.08, "optB88-vdW": -0.02, "RPBE": 1.01}}, "top_above_the_products_eV": {"clean": {"rev-vdW-DF2": 1.91, "r²SCAN+rVV10": 2.02, "optB88-vdW": 1.99, "RPBE": 2.17}}, "reaction_energy_eV": {"covered": {"r²SCAN+rVV10": -1.0, "optB88-vdW": -0.72, "RPBE": 0.21, "signs": "differ, but only by RPBE's"}, "clean": {"rev-vdW-DF2": -1.4, "r²SCAN+rVV10": -1.58, "optB88-vdW": -1.38, "RPBE": -1.44}}, "in_rev-vdW-DF2": {"apart": {"Si3H8*": "it lies clear of the slab", "SiH3SiH2*": "Si to 1 Si", "SiH3*": "Si to 1 Si"}, "at_the_top": {"bonds_to_the_slab_Å": {"Si5–Si(s)": [2.74], "Si8–Si(s)": [2.5]}, "own_bonds_Å": {"Si1–H2": 1.48, "Si1–H3": 1.49, "Si1–H4": 1.49, "Si1–Si5": 2.33, "Si5–H6": 1.48, "Si5–H7": 1.48, "Si5–Si8": 2.81, "Si8–H9": 1.48, "Si8–H10": 1.47, "Si8–H11": 1.51}, "bader_charge_e": 0.73, "bader_charges_e": {"Si1": 2.25, "Si5": 1.28, "Si8": 2.04}, "work_function_eV": {"the_layer_alone": 6.65, "with_it": 5.24}, "wavenumbers_cm-1": "60 77 83 102 130 171 188 204 233 318 427 457 471 510 554 562 621 655 815 836 890 912 913 934 958 2061 2159 2174 2206 2213 2234 2257 2284", "to_the_nearest_spectators_Å": ["H7–F(l) 2.36", "H10–F(l) 2.50", "H7–F(l) 2.51"]}}, "notes": ["In RPBE the reactant lies above the free molecule at this structure, so barriers and rates from that state mean little there."], "doubts": ["Some of these results are doubtful; see the notes after them."], "notes_on_the_results": {"doubts": ["Si3H8*, with the layer, moves an atom of the slab by about 1.49 Å, so it doesn't simply lie on the face as that was cut.", "SiH3SiH2*, with the layer, moves an atom of the slab by about 1.67 Å, so it doesn't simply lie on the face as that was cut.", "SiH3*, with the layer, moves an atom of the slab by about 1.4 Å, so it doesn't simply lie on the face as that was cut.", "In rev-vdW-DF2 2 of 3 starts of SiH3* on the clean face didn't stay as they were. The lowest of those became SiH2* + H*, 0.44 eV below the given state, which may be short-lived.", "The top, with the layer, moves an atom of the slab by about 1.37 Å, so it doesn't simply lie on the face as that was cut.", "The top is taken against the reactant's rearranged layer too."]}, "run_times": ["a search for a fragment's layers with the learned potential PET-MAD (113 atoms): 4,293 s on 16 vCPUs (AMD EPYC).", "anneals by molecular dynamics, and relaxations with a learned potential, and not DFT (102 atoms): 101 s on one shared H100.", "relaxations with a learned potential, and not DFT (102 atoms): 2 s on one shared H100.", "rev-vdW-DF2 relaxation of a slab in our DFT code, 5 runs (102 atoms): 96 to 308 s each on 16 vCPUs (AMD EPYC, Intel Xeon).", "rev-vdW-DF2 single point on a slab in our DFT code, with a search for lower electronic states, 6 runs (102 to 113 atoms): 28 to 390 s each on 16 vCPUs (AMD EPYC, Intel Xeon).", "a search for a fragment's poses with the learned potential PET-MAD (95 atoms): 637 s on 16 vCPUs (AMD EPYC).", "a search for a step's saddles with the learned potential PET-MAD, 2 runs (95 to 113 atoms): 2,013 to 6,428 s each on 16 vCPUs (AMD EPYC).", "a search for a fragment's poses among spectators with the learned potential PET-MAD (113 atoms): 1,012 s on 16 vCPUs (AMD EPYC).", "rev-vdW-DF2 search for a saddle and its ends in our DFT code, with the learned potential PET-MAD choosing the steps (113 atoms): 1,917 s on 16 vCPUs (Intel Xeon).", "r²SCAN+rVV10 single point on a slab in our DFT code, with a search for lower electronic states, 3 runs (102 to 113 atoms): 134 to 253 s each on 16 vCPUs (AMD EPYC, Intel Xeon).", "optB88-vdW single point on a slab in our DFT code, with a search for lower electronic states, 3 runs (102 to 113 atoms): 49 to 115 s each on 16 vCPUs (AMD EPYC, Intel Xeon).", "RPBE single point on a slab in our DFT code, with a search for lower electronic states, 3 runs (102 to 113 atoms): 50 to 55 s each on 16 vCPUs (Intel Xeon).", "rev-vdW-DF2 relaxation of a held top in our DFT code, with the learned potential PET-MAD choosing the steps (113 atoms): 112 s on 16 vCPUs (Intel Xeon).", "rev-vdW-DF2 force constants of an adsorbate by finite differences in our DFT code, 2 runs (113 atoms): 454 to 699 s each on 16 vCPUs (AMD EPYC, Intel Xeon)."]}